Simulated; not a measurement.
{"formula": "Sr2MgIrO6", "space_group": "I4/m", "property": "Mössbauer parameters", "of": {"nucleus": "193Ir"}, "method": {"name": "r²SCAN", "program": "dft", "known_error": "These runs use the DFT code's usual PAW data, as the ground state did."}, "notes": ["The hyperfine field rests on the calculated magnetic order, leaves out its orbital and dipolar parts, which can be as large, and isn't given as a value. It has hardly been tested at this nucleus, and may be several times off.", "Spin–orbit coupling is left out, which can move the gradients at and beside Ir. In our tests it moved some heavy elements' by next to nothing, and Bi's in Bi₂Se₃ by over half.", "The gradients are those of the magnetic state, whose order, uneven filling of the orbitals or slight distortion can give a site a gradient or an asymmetry that the structure's symmetry forbids.", "The gradient at Ir depends on how its open d shell is filled, which spin–orbit coupling, left out here, can change. In our tests on four salts of Fe with nearly degenerate d orbitals, the splittings were mostly 1.6 to 3 times too large.", "The remaining notes are on the crystal's structure and ground state.", "The magnetic orders were compared without spin–orbit coupling, which is strong on Ir, and can change which is lowest.", "r²SCAN can choose the wrong magnetic order, or give one to a crystal that really has none."], "caution": "The crystal's structure or ground state is in some doubt; see the notes after the results.", "values": {"sites": {"Ir": {"isomer_shift_mm_per_s": 0.96, "quadrupole_splitting_mm_per_s": 0.2, "Vzz_1e21_V_per_m2": 1.31, "asymmetry": 0.0, "Vzz_axis": "along c (towards a neighbouring O)", "contact_hyperfine_field_T": null}}}, "structure": {"cell": {"a": 5.554, "c": 7.935}, "sites": [["Sr", "4d", 0, 0.5, 0.25], ["Mg", "2a", 0, 0, 0], ["Ir", "2b", 0, 0, 0.5], ["O", "4e", 0, 0, 0.2575], ["O", "8h", 0.2241, 0.2913, 0]], "relaxed_in": "r²SCAN", "starting_structure": "a calculated one from the Open Quantum Materials Database"}, "ground_state": {"method": "r²SCAN", "program": "dft", "energy_above_hull_meV_per_atom": 0, "magnetic_order": "antiferromagnetic", "kind_of_order_is_decided_in_this_method": null}, "notes_on_the_results": {"notes": ["The parameters are for atoms at rest. Velocities are for the γ ray of 73 keV. The splitting has the sign of eQVzz, for the ground level's tabulated quadrupole moment Q of +751 mb (Stone, IAEA, INDC(NDS)-0833, 2021).", "At Ir the calculation gives a contact hyperfine field of size 90.1 T.", "By Löwdin's projections in the DFT code, Ir's d orbitals hold 6.54 electrons, and dxy + dx²−y² − (dxz + dyz)/2 − dz² is 0.00, with z along the axis of Vzz. These counts move charge from anions to cations, so they compare only between sites with like neighbours, and to about 0.03 electron. A positive imbalance makes Vzz more positive, but uneven p orbitals, which aren't counted, often outweigh it.", "The isomer shift is against Ir metal, from the density at the nucleus by a straight line that is fitted to the measured shifts of 7 sites. So few sites make the known error itself unsure, and five of them are complex ions, which we calculated in salts of our own choice.", "The remaining notes are on the crystal's structure and ground state.", "The crystal's relaxation began in space group R-3 with 10 atoms in the primitive cell, and didn't keep that symmetry, though it ended within 0.03 Å of some that it had lacked.", "The magnetic order is undecided, since the states that were compared may fill their orbitals differently.", "Without a U, the gap in r²SCAN of a compound with moments on an open d shell can be several times too narrow.", "We don't give a verdict on whether the magnetic order is decided, which is in doubt."]}, "run_times": {"this_property": ["r²SCAN single point with electric field gradients (20 atoms, 150 k-points, spin-polarised): 16 s on 16 vCPUs (Intel Xeon).", "r²SCAN single point (20 atoms, 150 k-points, spin-polarised): 58 s on 16 vCPUs (AMD EPYC).", "Together these used 20 vCPU-minutes."]}}